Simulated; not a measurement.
{"formula": "NaBF4", "space_group": "Cmcm", "property": "relaxed structure and ground state", "method": {"name": "r²SCAN+D4", "program": "dft", "in_general": "The crystal is relaxed with density functional theory in a plane-wave PAW code, using r²SCAN+D4, with spin. That is r²SCAN, a meta-GGA functional, with the D4 correction for dispersion forces. DFT starts from a learned potential's guess (PET-MAD or PET-OMat) where that lies near the starting structure, and from the starting structure too where the guess goes far. A few collinear magnetic orders are tried wherever a moment survives, and the relaxation keeps the starting symmetry unless such an order lowers it. All this is at 0 K, for perfectly ordered crystals, without zero-point energy, spin–orbit coupling or a Hubbard U. D4 adds an attraction between pairs of atoms, whose strength goes by their elements, their numbers of neighbours and their estimated charges, and a term for triples. For many elements the pairs' strength can change abruptly with the number of neighbours, which put steps of up to 40 meV per atom in the energies of their measured crystals as we scaled the cells. Such steps turned up with Be, Na, Mg, K, Ca, Cr, Mn, Fe, Co, Ni, Rb, Sr, Tc, Ru, Pd, In, Sn, Cs, Ba, Eu, Re, Os, Tl and Pb, though seldom with some of them. Smaller ones, of up to about 7 meV per atom, also turned up with some of the other elements, most often Mo and W."}, "notes": ["The dispersion term of r²SCAN+D4 can change abruptly with an atom's number of neighbours. As we scaled measured crystals' cells, this put steps of up to 18 meV per atom in the energies of some with Na. We didn't check this crystal or its elements' references for such a step. One could make its cell and energy wrong."], "structure": {"cell": {"a": 6.739, "b": 6.06, "c": 6.742}, "sites": [["Na", "4c", 0, 0.1472, 0.25], ["B", "4c", 0, 0.6504, 0.25], ["F", "8f", 0, 0.2137, 0.5818], ["F", "8g", 0.1687, 0.5158, 0.25]], "relaxed_in": "r²SCAN+D4", "starting_structure": "a measured one from the Crystallography Open Database", "before_relaxation": {"space_group": "Cmcm", "cell": {"a": 6.837, "b": 6.262, "c": 6.792}, "sites": [["Na", "4c", 0, 0.1552, 0.25], ["B", "4c", 0, 0.6608, 0.25], ["F", "8f", 0, 0.208, 0.5846], ["F", "8g", 0.1644, 0.5312, 0.25]]}}, "values": {"volume_Å3_per_atom": 11.47, "density_g_per_cm3": 2.65, "formation_energy_eV_per_atom": -3.191, "band_gap_eV": 9.17, "least_direct_gap_eV": 9.44, "magnetic_order": "none"}, "measured": ["Measured at an unlisted temperature: a = 6.837 Å, b = 6.262 Å and c = 6.792 Å (Brunton, Acta Crystallographica B, 1968; COD 9007507). The relaxed volume is 5.3% smaller. In the measured cell, the relaxed fractional coordinates put every atom within 0.11 Å of its measured place."], "notes_on_the_results": {"notes": ["Relaxed NaBF₄: space group Cmcm, 12 atoms in the primitive cell, 11.47 Å³ per atom, 2.65 g/cm³", "Neighbours: Na has 8 F at 2.27 to 2.51 Å. B has 4 F at 1.40 Å. F1 has 1 B at 1.40 Å and 2 Na at 2.27 and 2.46 Å. F2 has 1 B at 1.40 Å and 2 Na at 2.37 and 2.51 Å. The shortest Na–Na distance is 3.81 Å.", "Formation energy: −3.191 eV per atom, from bcc Na (space group Im-3m), α-rhombohedral B (space group R-3m) and F₂ molecules.", "Magnetism: no moments survive from a start with parallel spins.", "Band gap (r²SCAN+D4): 9.17 eV, indirect, from the zone-boundary point k = (1, 0, 0) to Γ. The least direct gap is 9.44 eV, at Γ. Here k is in the reciprocal axes of the conventional cell."]}, "run_times": {"this_calculation": ["r²SCAN+D4 single point, 2 runs (12 atoms): 8 s (72 k-points, spin-polarised) and 9 s (256 k-points) on 4 vCPUs.", "r²SCAN+D4 relaxation (12 atoms, 72 k-points, 6 steps): 6 s on 4 vCPUs (AMD EPYC).", "r²SCAN+D4 single point with band energies, 2 runs (12 atoms, 72 k-points): 4 s (bands at 16 k-points) and 6 s (bands at 100 k-points) on 4 vCPUs (AMD EPYC).", "Together these used 2.2 vCPU-minutes."]}}